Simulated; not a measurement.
{"formula": "CoPt3", "space_group": "Cmmm", "property": "Bader charges", "method": {"name": "r²SCAN, with Bader's analysis of the density", "program": "our DFT code", "known_error": "In our tests on over 100 crystals, our DFT code's and VASP's mean charges of an element differed by 0.01 e in the median, and by about 0.3 e at most, in perchlorates, where our DFT code's match a calculation with all the electrons."}, "notes": ["Sites are numbered by element in the order of the structure's list, and are given only where an element's atoms differ by 0.05 e or more.", "A Bader charge is not an oxidation state: in a salt it's usually smaller, and in an alloy it also counts how the atoms share the space.", "Our own script averages the atoms' charges, and gives any maximum of the density on a bond between two like atoms of a non-metal or metalloid to those atoms.", "Electrons between the atoms, as in an electride, count as an atom's unless the density has a maximum there.", "The values leave out spin–orbit coupling.", "The remaining notes are on the crystal's structure and ground state.", "r²SCAN puts the magnetic metals Cr, Fe and Co too low in energy beside many of their compounds, so one that has been made can seem unstable, most of all where that element is among its competing phases.", "r²SCAN can give a metal moments that are too large, or that the real one lacks, and can choose the wrong order."], "structure": {"cell": {"a": 5.487, "b": 7.686, "c": 2.76}, "sites": [["Co", "2a", 0, 0, 0], ["Pt", "2b", 0.5, 0, 0], ["Pt", "4f", 0.25, 0.25, 0.5]], "relaxed_in": "r²SCAN", "starting_structure": "a calculated one from the Alexandria database"}, "values": {"mean_charges_e": {"Co": 0.7, "Pt": -0.23}, "charges_of_unlike_sites_e": {"Pt1": -0.13, "Pt2": -0.28}, "mean_basin_volumes_Å3": {"Co": 10.3, "Pt": 16.0}}, "ground_state": {"method": "r²SCAN", "program": "our DFT code", "energy_above_hull_meV_per_atom": 25, "magnetic_order": "ferromagnetic"}, "notes_on_the_results": {"notes": ["The remaining notes are on the crystal's structure and ground state.", "The crystal lies 25 meV per atom above another structure of this formula, a measured one (COD 1524398) in space group Pm-3m."]}, "run_times": {"this_property": ["Our DFT code, r²SCAN single point with Bader charges (4 atoms, 3,456 k-points, spin-polarised): 3.6 min on 16 vCPUs (AMD EPYC)."]}}